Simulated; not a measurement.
{"formula": "Na2MnTe3", "space_group": "C2/m", "property": "relaxed structure and formation energy", "method": {"name": "r²SCAN+rVV10", "program": "dft"}, "notes": ["A learned potential took the relaxation's first steps, and DFT finished it. No distortion of lower symmetry was looked for, except any that an order of spins or orbitals brings, so the crystal may be unstable against one.", "The values with spin–orbit coupling rest on a further run, with no atom moved and the spins started along c. All the others leave it out.", "The hull is built from a list of measured and predicted phases of these elements, in the same method. Most of those were relaxed by a learned potential and then loosely by DFT, which in a few left the potential's cell as it was.", "In our tests the cohesive energies of 22 transition metals missed by 0.4 eV per atom on average, and a compound carries its elements' errors in proportion.", "The states at the Fermi level are averaged over about 0.1 eV.", "A label such as Na1 counts that element's sites, in the structure's order.", "The formation energy is relative to bcc Na, antiferromagnetic δ-Mn (lower in r²SCAN+rVV10 than its usual form) and trigonal Te.", "Our list of phases has no other structure of this formula, so none was compared.", "r²SCAN+rVV10 can give a metal moments that are too large, or that the real one lacks, and can choose the wrong order."], "structure": {"cell": {"a": 7.276, "b": 12.603, "c": 7.664, "beta": 108.79}, "sites": [["Na", "2a", 0, 0, 0], ["Na", "2d", 0, 0.5, 0.5], ["Na", "4g", 0, 0.3498, 0], ["Mn", "4h", 0, 0.1674, 0.5], ["Te", "4i", 0.1983, 0, 0.7111], ["Te", "8j", 0.2391, 0.189, 0.2899]], "relaxed_in": "r²SCAN+rVV10", "before_relaxation": {"source": "a calculated one from the Alexandria database", "space_group": "C2/m", "cell": {"a": 7.289, "b": 12.678, "c": 7.841, "beta": 108.81}, "sites": [["Na", "2a", 0, 0, 0], ["Na", "2d", 0, 0.5, 0.5], ["Na", "4g", 0, 0.3496, 0], ["Mn", "4h", 0, 0.1676, 0.5], ["Te", "4i", 0.1904, 0, 0.7056], ["Te", "8j", 0.2374, 0.192, 0.2957]]}}, "values": {"formation_energy_eV_per_atom": -0.717, "energy_above_hull_meV_per_atom": 68, "cohesive_energy_eV_per_atom": 2.92, "band_gap_eV": 0.0, "states_at_fermi_level_per_eV_per_atom": 0.21, "unenhanced_sommerfeld_coefficient_mJ_per_K2_per_mol_of_atoms": 0.5, "density_g_per_cm3": 4.83, "volume_Å3_per_atom": 27.72, "magnetic_order": "ferromagnetic", "kind_of_order_is_decided_in_this_method": true, "net_moment_μB_per_formula_unit": 3.0, "formation_energy_with_spin_orbit_eV_per_atom": -0.716, "band_gap_with_spin_orbit_eV": 0.0, "states_at_fermi_level_with_spin_orbit_per_eV_per_atom": 0.27, "dimensions_of_bonding": 3, "is_polar": false, "nearest_neighbours_Å": {"Mn–Te": 2.74, "Na–Te": 3.01}, "neighbours": {"Na1": "6 Te (2 at 3.01 and 4 at 3.34 Å) [NaTe₆ octahedron, uneven bonds, angles 77 to 103°]", "Na2": "6 Te (2 at 3.12 and 4 at 3.15 Å) [NaTe₆ octahedron, angles 82 to 98°]", "Na3": "6 Te (2 at 3.09, 2 at 3.19 and 2 at 3.39 Å) [NaTe₆ octahedron, angles 75 to 107°]", "Mn": "6 Te (4 at 2.74 and 2 at 2.77 Å) [MnTe₆ octahedron, angles 80 to 97°]", "Te1": "2 Mn at 2.77 Å and 4 Na (1 at 3.01, 1 at 3.12 and 2 at 3.19 Å)", "Te2": "2 Mn at 2.74 Å (100° apart) and 4 Na at 3.09 to 3.39 Å"}, "shortest_distances_of_other_pairs_Å": {"Na–Na": 3.79}, "lowest_mixture_of_other_formulas": [{"formula": "Na2MnTe2", "space_group": "Ibam", "share_of_atoms": 0.694, "formation_energy_eV_per_atom": -0.93, "structure_is_by_analogy": true}, {"formula": "NaTe3", "space_group": "P-3c1", "share_of_atoms": 0.222, "formation_energy_eV_per_atom": -0.471, "structure_is_from": "the Materials Project"}, {"formula": "MnTe2", "space_group": "P-3m1", "share_of_atoms": 0.083, "formation_energy_eV_per_atom": -0.41, "structure_is_by_analogy": true}], "energy_above_that_mixture_meV_per_atom": 68}, "notes_on_the_results": {"notes": ["Through their 6 Te, Na1 and Na3 each share edges with 8 Na and 4 Mn, and corners with 2 Na (Na–Te–Na 165 to 166°) and 4 Mn. Through its 6 Te, Na2 shares edges with 6 Na and 6 Mn, and corners with 6 Na (Na–Te–Na 165 to 166°). Through its 6 Te, Mn shares edges with 9 Na and 3 Mn, and corners with 6 Na.", "The MnTe₂ in the mixture lies 5 meV per atom below a measured form, which is in space group Pa-3 (COD 1011352).", "It has no gap, as the valence and conduction bands overlap, by at least 0.26 eV.", "With spin–orbit coupling it has no gap, as the valence and conduction bands, of both spins together, overlap by at least 0.37 eV. Without it there is none, as they overlap by at least 0.26 eV. The two overlaps come from different k-points, so a change in them needn't all be the coupling's."], "on_the_method": {"known_error": "On compounds with a large volume per atom in our tests, it missed measured formation enthalpies by 0.06 eV per atom and volumes by 1.7% on average. Its competing phases and elements may have used any of our builds. Put on one zero, their energies agreed within 0.13 meV per atom in nine of ten, but about one magnetic run in fifty ended in another state."}}, "run_times": {"relaxation_and_ground_state": ["The learned potential PET-OMat, first guess at the structure, which DFT may not use (12 atoms): 9 s on 4 vCPUs (Intel Xeon).", "r²SCAN+rVV10 single point (12 atoms, 30 k-points, spin-polarised): 26 s on 4 vCPUs (Intel Xeon).", "r²SCAN+rVV10 single point, 18 runs (spin-polarised): from 8 s (24 atoms, 48 k-points, light settings) to 2.2 min (48 atoms, 48 k-points, light settings) on 16 vCPUs, summing to 9.3 min.", "r²SCAN+rVV10 relaxation, 3 runs (spin-polarised): from 16 s (12 atoms, 120 k-points, 6 steps) to 23 s (12 atoms, 4×4×4 k-mesh, 4 steps) on 16 vCPUs, summing to 60 s.", "r²SCAN+rVV10 single point with band energies, 4 runs (12 atoms, 294 k-points, spin-polarised): from 28 s (bands at 25 k-points) to 59 s (bands at 215 k-points) on 16 vCPUs (Intel Xeon), summing to 2.9 min.", "r²SCAN+rVV10 single point with density of states (12 atoms, 4×4×4 k-mesh, 8×8×8 k-mesh for the density of states, spin-polarised): 25 s on 16 vCPUs (Intel Xeon).", "r²SCAN+rVV10+SOC single point with density of states (12 atoms, 4×4×4 k-mesh, 8×8×8 k-mesh for the density of states): 1.9 min on 16 vCPUs (Intel Xeon).", "r²SCAN+rVV10+SOC single point with band energies (12 atoms, 4×4×4 k-mesh, bands at 13 k-points): 41 s on 16 vCPUs (Intel Xeon).", "Together these used 4.3 vCPU-hours."]}}